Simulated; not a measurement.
{"series": "A molecule breaks one of a surface atom's bonds (the etchant: HF; the proton's relay: H₂O; the surface: Si(100)-(2×1), with one H on each dimer atom; the site: 1; the bond: to *SiH (a dimer bond); the atom's end groups: F; the atom's bonds to the solid: 3)", "what_changes": "the reacting element", "about": "These values are gathered from the members' own records, and the series may have further members that aren't given here. A pair of members is compared in the methods that have both. The methods disagree on it if two put it in opposite orders, each by more than any stated margin, and it's otherwise too close to tell if one is within that margin. Signs are counted likewise. A percentage is null where the mean size is within the margin. Agreement between methods doesn't show that they're right.", "quantities": [{"quantity": "the barrier from the lowest earlier minimum on the surface to the saddle, in eV", "methods_and_checks": [{"for": ["Ge"], "about": "Plane-wave PAW DFT on slabs in the DFT code, with no zero-point terms. A learned potential proposed the structures, r²SCAN+rVV10 converged them, and any other method is a single point on those. Where 17 saddles from the same search were set against experiments, mostly for small molecules on silicon and metals, r²SCAN+rVV10's energy from the gas was off by 0.38 eV on average (70% of their mean size), and too low in 16. Against seven measured activation energies of eliminations from silanes, halodisilanes and germanes in the gas, r²SCAN+rVV10 with zero-point terms was off by 0.18 eV on average (8%), and missed our mark on the changes between like reactions (0.28 eV off, or about 100% of their mean size). On those molecules ωB97M-V (7%) and CCSD(T) (5%) met our marks. The highest step of one atom's removal didn't predict the measured activation energies of eight whole etches of Si and SiO₂, and missed our mark. Three of those, all by halogens or their atoms, had a stage for which no path to a stable product was found, and the other five were off by 0.8 eV on average (about 80%). RPBE has no dispersion term, so can put a state that dispersion binds, as it does a large adsorbed molecule, far too high. The methods' agreement is therefore also counted without it."}, {"for": ["Si"], "about": "Plane-wave PAW DFT on slabs in the DFT code, with no zero-point terms. A learned potential proposed the structures, r²SCAN+rVV10 converged them, and any other method is a single point on those. Where 17 saddles from the same search were set against experiments, mostly for small molecules on silicon and metals, r²SCAN+rVV10's energy from the gas was off by 0.38 eV on average (70% of their mean size), and too low in 16. Against seven measured activation energies of eliminations from silanes, halodisilanes and germanes in the gas, r²SCAN+rVV10 with zero-point terms was off by 0.18 eV on average (8%), and missed our mark on the changes between like reactions (0.28 eV off, or about 100% of their mean size). On those molecules ωB97M-V (7%) and CCSD(T) (5%) met our marks. The highest step of one atom's removal didn't predict the measured activation energies of eight whole etches of Si and SiO₂, and missed our mark. Three of those, all by halogens or their atoms, had a stage for which no path to a stable product was found, and the other five were off by 0.8 eV on average (about 80%). RPBE has no dispersion term, so can put a state that dispersion binds, as it does a large adsorbed molecule, far too high. The methods' agreement is therefore also counted without it. A value “on a cluster” is a hybrid's on the slab, corrected to the named method on a cluster that is cut from it, and so isn't independent of that hybrid's."}], "members": [{"member": "Ge", "note": "Its own record lists a doubt.", "r²SCAN+rVV10": 1.52, "HSE06-D3(BJ)": 1.61, "rev-vdW-DF2": 1.49, "RPBE": 1.84, "ωB97M-V": 1.71}, {"member": "Si", "note": "Its own record lists a doubt.", "r²SCAN+rVV10": 1.09, "CCSD(T) on a cluster": 1.34, "HSE06-D3(BJ)": 1.16, "rev-vdW-DF2": 1.12, "RPBE": 1.42, "ωB97M-V": 1.21}], "agreement": {"margin": 0.03, "all methods but RPBE and CCSD(T) on a cluster": {"on_each_member's_sign": {"agree": 2, "disagree": 0}, "on_each_pair's_order": {"agree": 1, "disagree": 0}}, "all methods": {"on_each_member's_sign": {"agree": 2, "disagree": 0}, "on_each_pair's_order": {"agree": 1, "disagree": 0}}, "HSE06-D3(BJ) against r²SCAN+rVV10": {"on_each_member's_sign": {"agree": 2, "disagree": 0}, "on_each_pair's_order": {"agree": 1, "disagree": 0}, "mean_difference": 0.08, "mean_absolute_difference_as_percent_of_the_mean_size": 6.1, "mean_absolute_difference_in_changes_between_members_as_percent_of_their_mean_size": 4.7}, "rev-vdW-DF2 against r²SCAN+rVV10": {"on_each_member's_sign": {"agree": 2, "disagree": 0}, "on_each_pair's_order": {"agree": 1, "disagree": 0}, "mean_difference": 0.0, "mean_absolute_difference_as_percent_of_the_mean_size": 2.3, "mean_absolute_difference_in_changes_between_members_as_percent_of_their_mean_size": 14.0}, "ωB97M-V against r²SCAN+rVV10": {"on_each_member's_sign": {"agree": 2, "disagree": 0}, "on_each_pair's_order": {"agree": 1, "disagree": 0}, "mean_difference": 0.155, "mean_absolute_difference_as_percent_of_the_mean_size": 11.9, "mean_absolute_difference_in_changes_between_members_as_percent_of_their_mean_size": 16.3}, "RPBE against r²SCAN+rVV10": {"on_each_member's_sign": {"agree": 2, "disagree": 0}, "on_each_pair's_order": {"agree": 1, "disagree": 0}, "mean_difference": 0.325, "mean_absolute_difference_as_percent_of_the_mean_size": 24.9, "mean_absolute_difference_in_changes_between_members_as_percent_of_their_mean_size": 2.3}}}, {"quantity": "the largest rise on the whole way from the reactants to the products, any desorption included, in eV", "methods_and_checks": [{"for": ["Ge"], "about": "Plane-wave PAW DFT on slabs in the DFT code, with no zero-point terms. A learned potential proposed the structures, r²SCAN+rVV10 converged them, and any other method is a single point on those. Where 17 saddles from the same search were set against experiments, mostly for small molecules on silicon and metals, r²SCAN+rVV10's energy from the gas was off by 0.38 eV on average (70% of their mean size), and too low in 16. Against seven measured activation energies of eliminations from silanes, halodisilanes and germanes in the gas, r²SCAN+rVV10 with zero-point terms was off by 0.18 eV on average (8%), and missed our mark on the changes between like reactions (0.28 eV off, or about 100% of their mean size). On those molecules ωB97M-V (7%) and CCSD(T) (5%) met our marks. The highest step of one atom's removal didn't predict the measured activation energies of eight whole etches of Si and SiO₂, and missed our mark. Three of those, all by halogens or their atoms, had a stage for which no path to a stable product was found, and the other five were off by 0.8 eV on average (about 80%). RPBE has no dispersion term, so can put a state that dispersion binds, as it does a large adsorbed molecule, far too high. The methods' agreement is therefore also counted without it."}, {"for": ["Si"], "about": "Plane-wave PAW DFT on slabs in the DFT code, with no zero-point terms. A learned potential proposed the structures, r²SCAN+rVV10 converged them, and any other method is a single point on those. Where 17 saddles from the same search were set against experiments, mostly for small molecules on silicon and metals, r²SCAN+rVV10's energy from the gas was off by 0.38 eV on average (70% of their mean size), and too low in 16. Against seven measured activation energies of eliminations from silanes, halodisilanes and germanes in the gas, r²SCAN+rVV10 with zero-point terms was off by 0.18 eV on average (8%), and missed our mark on the changes between like reactions (0.28 eV off, or about 100% of their mean size). On those molecules ωB97M-V (7%) and CCSD(T) (5%) met our marks. The highest step of one atom's removal didn't predict the measured activation energies of eight whole etches of Si and SiO₂, and missed our mark. Three of those, all by halogens or their atoms, had a stage for which no path to a stable product was found, and the other five were off by 0.8 eV on average (about 80%). RPBE has no dispersion term, so can put a state that dispersion binds, as it does a large adsorbed molecule, far too high. The methods' agreement is therefore also counted without it. A value “on a cluster” is a hybrid's on the slab, corrected to the named method on a cluster that is cut from it, and so isn't independent of that hybrid's."}], "members": [{"member": "Ge", "note": "Its own record lists a doubt.", "r²SCAN+rVV10": 1.52, "HSE06-D3(BJ)": 1.61, "rev-vdW-DF2": 1.49, "RPBE": 1.84, "ωB97M-V": 1.71}, {"member": "Si", "note": "Its own record lists a doubt.", "r²SCAN+rVV10": 1.09, "CCSD(T) on a cluster": 1.34, "HSE06-D3(BJ)": 1.16, "rev-vdW-DF2": 1.12, "RPBE": 1.42, "ωB97M-V": 1.21}], "agreement": {"margin": 0.03, "all methods but RPBE and CCSD(T) on a cluster": {"on_each_member's_sign": {"agree": 2, "disagree": 0}, "on_each_pair's_order": {"agree": 1, "disagree": 0}}, "all methods": {"on_each_member's_sign": {"agree": 2, "disagree": 0}, "on_each_pair's_order": {"agree": 1, "disagree": 0}}, "HSE06-D3(BJ) against r²SCAN+rVV10": {"on_each_member's_sign": {"agree": 2, "disagree": 0}, "on_each_pair's_order": {"agree": 1, "disagree": 0}, "mean_difference": 0.08, "mean_absolute_difference_as_percent_of_the_mean_size": 6.1, "mean_absolute_difference_in_changes_between_members_as_percent_of_their_mean_size": 4.7}, "rev-vdW-DF2 against r²SCAN+rVV10": {"on_each_member's_sign": {"agree": 2, "disagree": 0}, "on_each_pair's_order": {"agree": 1, "disagree": 0}, "mean_difference": 0.0, "mean_absolute_difference_as_percent_of_the_mean_size": 2.3, "mean_absolute_difference_in_changes_between_members_as_percent_of_their_mean_size": 14.0}, "ωB97M-V against r²SCAN+rVV10": {"on_each_member's_sign": {"agree": 2, "disagree": 0}, "on_each_pair's_order": {"agree": 1, "disagree": 0}, "mean_difference": 0.155, "mean_absolute_difference_as_percent_of_the_mean_size": 11.9, "mean_absolute_difference_in_changes_between_members_as_percent_of_their_mean_size": 16.3}, "RPBE against r²SCAN+rVV10": {"on_each_member's_sign": {"agree": 2, "disagree": 0}, "on_each_pair's_order": {"agree": 1, "disagree": 0}, "mean_difference": 0.325, "mean_absolute_difference_as_percent_of_the_mean_size": 24.9, "mean_absolute_difference_in_changes_between_members_as_percent_of_their_mean_size": 2.3}}}, {"quantity": "the saddle's energy from the gas, in eV", "methods_and_checks": [{"for": ["Ge"], "about": "Plane-wave PAW DFT on slabs in the DFT code, with no zero-point terms. A learned potential proposed the structures, r²SCAN+rVV10 converged them, and any other method is a single point on those. Where 17 saddles from the same search were set against experiments, mostly for small molecules on silicon and metals, r²SCAN+rVV10's energy from the gas was off by 0.38 eV on average (70% of their mean size), and too low in 16. Against seven measured activation energies of eliminations from silanes, halodisilanes and germanes in the gas, r²SCAN+rVV10 with zero-point terms was off by 0.18 eV on average (8%), and missed our mark on the changes between like reactions (0.28 eV off, or about 100% of their mean size). On those molecules ωB97M-V (7%) and CCSD(T) (5%) met our marks. The highest step of one atom's removal didn't predict the measured activation energies of eight whole etches of Si and SiO₂, and missed our mark. Three of those, all by halogens or their atoms, had a stage for which no path to a stable product was found, and the other five were off by 0.8 eV on average (about 80%). RPBE has no dispersion term, so can put a state that dispersion binds, as it does a large adsorbed molecule, far too high. The methods' agreement is therefore also counted without it."}, {"for": ["Si"], "about": "Plane-wave PAW DFT on slabs in the DFT code, with no zero-point terms. A learned potential proposed the structures, r²SCAN+rVV10 converged them, and any other method is a single point on those. Where 17 saddles from the same search were set against experiments, mostly for small molecules on silicon and metals, r²SCAN+rVV10's energy from the gas was off by 0.38 eV on average (70% of their mean size), and too low in 16. Against seven measured activation energies of eliminations from silanes, halodisilanes and germanes in the gas, r²SCAN+rVV10 with zero-point terms was off by 0.18 eV on average (8%), and missed our mark on the changes between like reactions (0.28 eV off, or about 100% of their mean size). On those molecules ωB97M-V (7%) and CCSD(T) (5%) met our marks. The highest step of one atom's removal didn't predict the measured activation energies of eight whole etches of Si and SiO₂, and missed our mark. Three of those, all by halogens or their atoms, had a stage for which no path to a stable product was found, and the other five were off by 0.8 eV on average (about 80%). RPBE has no dispersion term, so can put a state that dispersion binds, as it does a large adsorbed molecule, far too high. The methods' agreement is therefore also counted without it. A value “on a cluster” is a hybrid's on the slab, corrected to the named method on a cluster that is cut from it, and so isn't independent of that hybrid's."}], "members": [{"member": "Ge", "note": "Its own record lists a doubt.", "r²SCAN+rVV10": 0.54, "HSE06-D3(BJ)": 0.74, "rev-vdW-DF2": 0.6, "RPBE": 1.43, "ωB97M-V": 0.81}, {"member": "Si", "note": "Its own record lists a doubt.", "r²SCAN+rVV10": 0.17, "CCSD(T) on a cluster": 0.53, "HSE06-D3(BJ)": 0.34, "rev-vdW-DF2": 0.29, "RPBE": 1.14, "ωB97M-V": 0.35}], "agreement": {"margin": 0.03, "all methods but RPBE and CCSD(T) on a cluster": {"on_each_member's_sign": {"agree": 2, "disagree": 0}, "on_each_pair's_order": {"agree": 1, "disagree": 0}}, "all methods": {"on_each_member's_sign": {"agree": 2, "disagree": 0}, "on_each_pair's_order": {"agree": 1, "disagree": 0}}, "HSE06-D3(BJ) against r²SCAN+rVV10": {"on_each_member's_sign": {"agree": 2, "disagree": 0}, "on_each_pair's_order": {"agree": 1, "disagree": 0}, "mean_difference": 0.185, "mean_absolute_difference_as_percent_of_the_mean_size": 52.1, "mean_absolute_difference_in_changes_between_members_as_percent_of_their_mean_size": 8.1}, "rev-vdW-DF2 against r²SCAN+rVV10": {"on_each_member's_sign": {"agree": 2, "disagree": 0}, "on_each_pair's_order": {"agree": 1, "disagree": 0}, "mean_difference": 0.09, "mean_absolute_difference_as_percent_of_the_mean_size": 25.4, "mean_absolute_difference_in_changes_between_members_as_percent_of_their_mean_size": 16.2}, "ωB97M-V against r²SCAN+rVV10": {"on_each_member's_sign": {"agree": 2, "disagree": 0}, "on_each_pair's_order": {"agree": 1, "disagree": 0}, "mean_difference": 0.225, "mean_absolute_difference_as_percent_of_the_mean_size": 63.4, "mean_absolute_difference_in_changes_between_members_as_percent_of_their_mean_size": 24.3}, "RPBE against r²SCAN+rVV10": {"on_each_member's_sign": {"agree": 2, "disagree": 0}, "on_each_pair's_order": {"agree": 1, "disagree": 0}, "mean_difference": 0.93, "mean_absolute_difference_as_percent_of_the_mean_size": 262.0, "mean_absolute_difference_in_changes_between_members_as_percent_of_their_mean_size": 21.6}}}, {"quantity": "the adsorption energy, in eV", "methods_and_checks": [{"for": ["Ge"], "about": "Plane-wave PAW DFT on slabs in the DFT code, with no zero-point terms. A learned potential proposed the structures, r²SCAN+rVV10 converged them, and any other method is a single point on those. Where 17 saddles from the same search were set against experiments, mostly for small molecules on silicon and metals, r²SCAN+rVV10's energy from the gas was off by 0.38 eV on average (70% of their mean size), and too low in 16. Against seven measured activation energies of eliminations from silanes, halodisilanes and germanes in the gas, r²SCAN+rVV10 with zero-point terms was off by 0.18 eV on average (8%), and missed our mark on the changes between like reactions (0.28 eV off, or about 100% of their mean size). On those molecules ωB97M-V (7%) and CCSD(T) (5%) met our marks. The highest step of one atom's removal didn't predict the measured activation energies of eight whole etches of Si and SiO₂, and missed our mark. Three of those, all by halogens or their atoms, had a stage for which no path to a stable product was found, and the other five were off by 0.8 eV on average (about 80%). RPBE has no dispersion term, so can put a state that dispersion binds, as it does a large adsorbed molecule, far too high. The methods' agreement is therefore also counted without it."}, {"for": ["Si"], "about": "Plane-wave PAW DFT on slabs in the DFT code, with no zero-point terms. A learned potential proposed the structures, r²SCAN+rVV10 converged them, and any other method is a single point on those. Where 17 saddles from the same search were set against experiments, mostly for small molecules on silicon and metals, r²SCAN+rVV10's energy from the gas was off by 0.38 eV on average (70% of their mean size), and too low in 16. Against seven measured activation energies of eliminations from silanes, halodisilanes and germanes in the gas, r²SCAN+rVV10 with zero-point terms was off by 0.18 eV on average (8%), and missed our mark on the changes between like reactions (0.28 eV off, or about 100% of their mean size). On those molecules ωB97M-V (7%) and CCSD(T) (5%) met our marks. The highest step of one atom's removal didn't predict the measured activation energies of eight whole etches of Si and SiO₂, and missed our mark. Three of those, all by halogens or their atoms, had a stage for which no path to a stable product was found, and the other five were off by 0.8 eV on average (about 80%). RPBE has no dispersion term, so can put a state that dispersion binds, as it does a large adsorbed molecule, far too high. The methods' agreement is therefore also counted without it. A value “on a cluster” is a hybrid's on the slab, corrected to the named method on a cluster that is cut from it, and so isn't independent of that hybrid's."}], "members": [{"member": "Ge", "note": "Its own record lists a doubt.", "r²SCAN+rVV10": -0.97, "rev-vdW-DF2": -0.89, "RPBE": -0.41, "ωB97M-V": -0.9}, {"member": "Si", "note": "Its own record lists a doubt.", "r²SCAN+rVV10": -0.91, "CCSD(T) on a cluster": -0.81, "HSE06-D3(BJ)": -0.81, "rev-vdW-DF2": -0.83, "RPBE": -0.28}]}, {"quantity": "the reaction energy, in eV", "methods_and_checks": [{"for": ["Ge"], "about": "Plane-wave PAW DFT on slabs in the DFT code, with no zero-point terms. A learned potential proposed the structures, r²SCAN+rVV10 converged them, and any other method is a single point on those. Where 17 saddles from the same search were set against experiments, mostly for small molecules on silicon and metals, r²SCAN+rVV10's energy from the gas was off by 0.38 eV on average (70% of their mean size), and too low in 16. Against seven measured activation energies of eliminations from silanes, halodisilanes and germanes in the gas, r²SCAN+rVV10 with zero-point terms was off by 0.18 eV on average (8%), and missed our mark on the changes between like reactions (0.28 eV off, or about 100% of their mean size). On those molecules ωB97M-V (7%) and CCSD(T) (5%) met our marks. The highest step of one atom's removal didn't predict the measured activation energies of eight whole etches of Si and SiO₂, and missed our mark. Three of those, all by halogens or their atoms, had a stage for which no path to a stable product was found, and the other five were off by 0.8 eV on average (about 80%). RPBE has no dispersion term, so can put a state that dispersion binds, as it does a large adsorbed molecule, far too high. The methods' agreement is therefore also counted without it."}, {"for": ["Si"], "about": "Plane-wave PAW DFT on slabs in the DFT code, with no zero-point terms. A learned potential proposed the structures, r²SCAN+rVV10 converged them, and any other method is a single point on those. Where 17 saddles from the same search were set against experiments, mostly for small molecules on silicon and metals, r²SCAN+rVV10's energy from the gas was off by 0.38 eV on average (70% of their mean size), and too low in 16. Against seven measured activation energies of eliminations from silanes, halodisilanes and germanes in the gas, r²SCAN+rVV10 with zero-point terms was off by 0.18 eV on average (8%), and missed our mark on the changes between like reactions (0.28 eV off, or about 100% of their mean size). On those molecules ωB97M-V (7%) and CCSD(T) (5%) met our marks. The highest step of one atom's removal didn't predict the measured activation energies of eight whole etches of Si and SiO₂, and missed our mark. Three of those, all by halogens or their atoms, had a stage for which no path to a stable product was found, and the other five were off by 0.8 eV on average (about 80%). RPBE has no dispersion term, so can put a state that dispersion binds, as it does a large adsorbed molecule, far too high. The methods' agreement is therefore also counted without it. A value “on a cluster” is a hybrid's on the slab, corrected to the named method on a cluster that is cut from it, and so isn't independent of that hybrid's."}], "members": [{"member": "Ge", "note": "Its own record lists a doubt.", "r²SCAN+rVV10": -0.73, "HSE06-D3(BJ)": -0.52, "rev-vdW-DF2": -0.61, "RPBE": -0.18, "ωB97M-V": -0.75}, {"member": "Si", "note": "Its own record lists a doubt.", "r²SCAN+rVV10": -1.59, "CCSD(T) on a cluster": -1.57, "HSE06-D3(BJ)": -1.38, "rev-vdW-DF2": -1.43, "RPBE": -0.97, "ωB97M-V": -1.64}], "agreement": {"margin": 0.03, "all methods but RPBE and CCSD(T) on a cluster": {"on_each_member's_sign": {"agree": 2, "disagree": 0}, "on_each_pair's_order": {"agree": 1, "disagree": 0}}, "all methods": {"on_each_member's_sign": {"agree": 2, "disagree": 0}, "on_each_pair's_order": {"agree": 1, "disagree": 0}}, "HSE06-D3(BJ) against r²SCAN+rVV10": {"on_each_member's_sign": {"agree": 2, "disagree": 0}, "on_each_pair's_order": {"agree": 1, "disagree": 0}, "mean_difference": 0.21, "mean_absolute_difference_as_percent_of_the_mean_size": 18.1, "mean_absolute_difference_in_changes_between_members_as_percent_of_their_mean_size": 0.0}, "rev-vdW-DF2 against r²SCAN+rVV10": {"on_each_member's_sign": {"agree": 2, "disagree": 0}, "on_each_pair's_order": {"agree": 1, "disagree": 0}, "mean_difference": 0.14, "mean_absolute_difference_as_percent_of_the_mean_size": 12.1, "mean_absolute_difference_in_changes_between_members_as_percent_of_their_mean_size": 4.7}, "ωB97M-V against r²SCAN+rVV10": {"on_each_member's_sign": {"agree": 2, "disagree": 0}, "on_each_pair's_order": {"agree": 1, "disagree": 0}, "mean_difference": -0.035, "mean_absolute_difference_as_percent_of_the_mean_size": 3.0, "mean_absolute_difference_in_changes_between_members_as_percent_of_their_mean_size": 3.5}, "RPBE against r²SCAN+rVV10": {"on_each_member's_sign": {"agree": 2, "disagree": 0}, "on_each_pair's_order": {"agree": 1, "disagree": 0}, "mean_difference": 0.585, "mean_absolute_difference_as_percent_of_the_mean_size": 50.4, "mean_absolute_difference_in_changes_between_members_as_percent_of_their_mean_size": 8.1}}}]}